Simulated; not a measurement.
{"formula": "CrC3N3H6S6", "space_group": "R-3", "property": "band gap", "method": {"name": "HSE06, without phonons or spin–orbit coupling", "program": "dft", "known_error": "In our tests on 44 magnetic insulators of 3d metals, HSE06 missed the measured gap, mostly an edge of absorption, by 0.7 eV on average, and was usually too wide."}, "notes": ["The least direct gap is taken within one spin.", "HSE06's band edges were sought on its k-mesh, at points where the ground state's bands lie at or near their edges, and where its own levels pointed to a narrower gap. So a place that symmetry doesn't fix is usually taken from those bands, and is only rough.", "HSE06 can open a false gap in a magnetic chalcogenide, pnictide or intermetallic compound of V, Cr, Fe, Co or Ni that is really a metal, or make a real gap far too wide: in one of our tests three times the measured one.", "Excitations within a partly filled d shell can absorb light far below this gap.", "Coordinates of k are in the reciprocal axes of the conventional cell.", "The remaining notes are on the crystal's structure and ground state.", "r²SCAN+rVV10 can choose the wrong magnetic order, or give one to a crystal that really has none."], "caution": "The crystal's structure or ground state is in some doubt; see the notes after the results.", "structure": {"cell": {"a": 13.259, "c": 11.097}, "sites": [["Cr", "6c", 0, 0, 0.2448], ["C", "18f", 0.0266, 0.2253, 0.2519], ["N", "18f", 0.0015, 0.3773, 0.9252], ["H", "18f", 0.0056, 0.3551, 0.3245], ["H", "18f", 0.0322, 0.7586, 0.4706], ["S", "18f", 0.0482, 0.877, 0.6393], ["S", "18f", 0.08, 0.1809, 0.1357]], "relaxed_in": "r²SCAN+rVV10", "starting_structure": "a calculated one from the Materials Project"}, "values": {"band_gap_eV": 3.51, "gap_type": "indirect", "valence_top_at": "zone-boundary point k = (0.5, 0.5, 0)", "conduction_bottom_at": "near k = (0.26, −0.07, 0.32)", "least_direct_gap_eV": 3.54, "least_direct_gap_at": "near k = (0.09, −0.04, 0.17)"}, "ground_state": {"method": "r²SCAN+rVV10", "program": "dft", "energy_above_hull_meV_per_atom": 84, "band_gap_eV": 2.4, "magnetic_order": "ferromagnetic", "kind_of_order_is_decided_in_this_method": false}, "notes_on_the_results": {"notes": ["Both edges belong to the majority spin.", "The remaining notes are on the crystal's structure and ground state.", "The magnetic order is undecided, since the lowest states are too close to rank with confidence.", "The gap depends on the order: in r²SCAN+rVV10 and on the same k-points, another state, with opposed spins and no net moment, has a gap that is 0.15 eV wider."]}, "run_times": {"this_property": ["HSE06 single point with band energies (38 atoms, 3×3×3 k-mesh, bands at 5 k-points, spin-polarised): 83 s on 16 vCPUs (Intel Xeon)."]}}